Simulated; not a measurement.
{"formula": "CaZrO3", "space_group": "Pnma", "property": "vacancy", "of": {"defect": "Ca vacancy", "charge": 0}, "method": {"name": "r²SCAN supercell, relaxed in a fixed cell", "program": "our DFT code", "known_error": "In 25 pure metals the vacancy's energy was 0.3 eV from the measured one on average and up to 1.1 eV off, and five vacancies other than O's in compounds with a gap were 0.2 to 1.1 eV too low; no alloy or metallic compound was checked, and of magnetic compounds only two oxides, whose O vacancies were 0.3 and 0.9 eV too high."}, "notes": ["It is in a supercell of 80 atoms that repeats every 11.2 Å.", "In the compound the chemical potential of Ca is at most its element's, and wherever it is lower, the vacancy costs less by as much.", "Only the neutral defect was calculated, though in a crystal with a gap a charged one may cost less.", "The remaining notes are on the crystal's structure and ground state.", "The gap in r²SCAN is typically 20 to 30% too narrow, by our tests."], "caution": "Some of these results are doubtful; see the notes after them.", "values": {"formation_energy_with_its_atom_put_in_its_element_eV": 9.94, "the_same_with_no_atom_moved_eV": 11.03, "element_as": "fcc Ca (space group Fm-3m)", "change_of_net_moment_muB": 2.0, "is_lower_by_another_search": true}, "structure": {"cell": {"a": 5.771, "b": 8.013, "c": 5.579}, "sites": [["Ca", "4c", 0.0516, 0.25, 0.4862], ["Zr", "4a", 0, 0, 0], ["O", "4c", 0.4583, 0.25, 0.6078], ["O", "8d", 0.2002, 0.5573, 0.6975]], "relaxed_in": "r²SCAN", "starting_structure": "a measured one from the Crystallography Open Database"}, "ground_state": {"method": "r²SCAN", "program": "our DFT code", "energy_above_hull_meV_per_atom": 0, "magnetic_order": "none"}, "notes_on_the_results": {"notes": ["Relaxing moves the nearest atoms: 6 O by 0.13 to 0.26 Å outwards.", "The crystal's gap in r²SCAN is 4.58 eV, and the vacancy leaves 1.0 empty states in it, about 0.6 eV above the valence band, and 1.0 empty states about 0.3 eV above the valence band. Its filled levels lie up to about 0.1 eV above the valence band.", "Many real oxides, nitrides and halides trap a hole on one or two anions beside a cation's vacancy, and a functional without exact exchange tends to spread it. So such a vacancy's empty levels may lie much deeper in the gap, and nothing here shows that it is a shallow acceptor.", "A learned potential (PET-OMat) gave DFT its first guess, and found no other low minimum by pushing the atoms around this vacancy. Four further starting structures for DFT had a new bond between two of the vacancy's anions. Those gave no clearly lower form. Also relaxed: the same site from a starting structure with bonded anions, 0.05 eV higher (its largest move is O's 2.02 Å and its shortest new contact is O–O at 1.49 Å); the same site from a starting structure with bonded anions, 0.53 eV higher (its largest move is O's 1.72 Å and its shortest new contact is O–O at 1.50 Å); the same site from a starting structure with bonded anions, 0.76 eV higher (its largest move is O's 1.03 Å and its shortest new contact is O–O at 1.50 Å).", "Our separate study of its charges, by VASP in the same functional, gave the neutral vacancy 9.64 eV against its element. So a lower form may have been missed here, though that study's supercell and single k-point may account for a few tenths of an eV.", "The remaining notes are on the crystal's structure and ground state.", "Learned potentials relaxed some other structures of this formula and put them higher, and DFT didn't calculate them, so one may still be lower."]}, "run_times": {"this_property": ["The learned potential PET-OMat, relaxations of a supercell with a vacancy (79 atoms, 1 defect position): 80 s on 16 vCPUs (Intel Xeon).", "Our DFT code, r²SCAN relaxation in a fixed cell, 7 runs (8 k-points): from 30 s (79 atoms, 5 steps) to 94 s (79 atoms, 13 steps) on 16 vCPUs (AMD EPYC), summing to 7.8 min.", "Our DFT code, r²SCAN single point, 15 runs (79 atoms): from 40 s (8 k-points, spin-polarised) to 82 s (16 k-points, spin-polarised) on 16 vCPUs (AMD EPYC), summing to 14 min.", "Our DFT code, r²SCAN single point, 2 runs (20 atoms): 17 s (32 k-points) and 25 s (64 k-points) on 4 vCPUs (Intel Xeon Platinum 8259CL).", "Together these used 6.1 vCPU-hours.", "Its runs, timed or not, include those on the perfect crystal, but not any shared ones behind its element's energy."]}}